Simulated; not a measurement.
{"formula": "Li2AgMnCl6", "space_group": "P1", "property": "orbital make-up of the electronic states", "method": {"name": "r²SCAN+U (U = 1.7 eV on Mn), with Löwdin's projections of the states", "program": "our DFT code", "known_error": "In our tests on eleven compounds of Cr to Ni, VASP's U, which acts on other orbitals than our DFT code's, gave the d states 1 to 9 points more of the valence edge, in one made the lowest empty state another band's, and moved the d states' centre up by up to 0.4 eV and the anion's p down by up to 0.6 in the five where those were compared, while another choice of orbitals often changes a share by 10 to 60% of itself."}, "notes": ["Our DFT code projects the states on free atoms' orbitals, made orthogonal by Löwdin's method, and our own script averages over energy, so counts and shares are approximate.", "A shell's centre is the mean energy of the middle 80% of its filled states, over all its element's atoms, and its marks are the means around their 10% and 90% points. Its count includes its share of the bonds, so a formally empty shell has one too.", "Energies are from the Fermi level, and states are counted down to −12 eV, or −17 for Cl 3p. A shell may have gaps between its marks, so its centre is a mean and needn't be a level. Weight in a distant band can pull a mark far out, and the centre too.", "The U lowers the filled states of the shell that it acts on and raises the empty ones, so these figures depend on its size.", "Densities of states are of both spins, and are converged to about 5%, except beside narrow peaks and in dips. Those at the Fermi level are averaged over about 0.1 eV, so beside a steep edge they take in its tail.", "The rest of the states lies in shells that aren't named, such as most elements' outer s, or in no orbital, as between the atoms. Most metals' empty p shells aren't projected on, so their neighbours' counts and shares take in part of that weight.", "The remaining notes are on the crystal's structure and ground state.", "r²SCAN+U can choose the wrong magnetic order, or give one to a crystal that really has none."], "caution": "The crystal's structure or ground state is in some doubt; see the notes after the results.", "structure": {"cell": {"a": 6.356, "b": 6.502, "c": 6.849, "alpha": 64.18, "beta": 63.04, "gamma": 58.81}, "sites": [["Li", "1a", 0, 0, 0], ["Li", "1a", 0.4852, 0.4837, 0.5214], ["Ag", "1a", 0.1909, 0.1944, 0.4311], ["Mn", "1a", 0.6885, 0.6882, 0.9427], ["Cl", "1a", 0.0768, 0.7642, 0.7296], ["Cl", "1a", 0.298, 0.6197, 0.1956], ["Cl", "1a", 0.4249, 0.0804, 0.7082], ["Cl", "1a", 0.6004, 0.9194, 0.201], ["Cl", "1a", 0.7812, 0.4212, 0.713], ["Cl", "1a", 0.9076, 0.2923, 0.2087]], "relaxed_in": "r²SCAN+U (U = 1.7 eV on Mn)", "starting_structure": "a calculated one from the Alexandria database"}, "values": {"filled_shells": {"Ag 4d": {"electrons_per_atom": 9.6, "centre_eV": -2.99, "lower_mark_eV": -4.5, "upper_mark_eV": -1.1}, "Mn 3d": {"electrons_per_atom": 5.1, "centre_eV": -3.52, "lower_mark_eV": -4.7, "upper_mark_eV": -1.3}, "Cl 3p": {"electrons_per_atom": 5.6, "centre_eV": -2.62, "lower_mark_eV": -4.5, "upper_mark_eV": -1.1}}, "states_at_the_fermi_level_per_eV_per_atom": 0.15, "mean_states_per_eV_per_atom_in_ranges_from_the_fermi_level": {"−1.5 to 0 eV": 0.55, "−0.3 to 0 eV": 0.14, "0 to 0.3 eV": 0.26, "0 to 1.5 eV": 0.066}, "shares_at_the_fermi_level_percent": {"Cl 3p": 60, "Ag 4d": 25, "Mn 3d": 13, "the rest": 2}, "states_at_the_fermi_level_per_eV_per_atom_of_its_element": {"Ag 4d": 0.36, "Mn 3d": 0.19, "Cl 3p": 0.15}}, "ground_state": {"method": "r²SCAN+U", "program": "our DFT code", "energy_above_hull_meV_per_atom": 22, "magnetic_order": "ferrimagnetic"}, "notes_on_the_results": {"notes": ["Within 1.5 eV of the Fermi level the density of states, per eV and atom and averaged over about 0.1 eV, is highest (1.37) at −1.45 eV. Within 1.5 eV of the Fermi level it is lowest (0.000) at the upper end of that range.", "The remaining notes are on the crystal's structure and ground state.", "The electrons with a U may settle in several states, and this is the lowest that a search found in this cell.", "The crystal comes out as a metal with its U, which suits insulators: a U favours moments, and an order of charges or orbitals that would open a gap can be missed."]}, "run_times": {"this_property": ["Our DFT code, r²SCAN+U single point with density of states (10 atoms, 336 k-points, 1,848-point k-mesh for the density of states, spin-polarised): 4.7 min on 16 vCPUs (Intel Xeon)."]}}